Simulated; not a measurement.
{"formula": "BaAlH4I", "space_group": "C2/m", "property": "electric field gradients and quadrupole couplings", "method": {"name": "r²SCAN", "program": "dft", "known_error": "In our tests on 74 crystals, 83 quadrupole couplings of various elements lay typically 10% from the measured ones, and within 25% four times in five, though small ones can be far off."}, "notes": ["The gradients are for atoms at rest. Vzz is the tensor's principal value of largest size. A coupling is the size of eQVzz/h, for the isotope's tabulated quadrupole moment Q (Stone, IAEA, INDC(NDS)-0833, 2021). A site's number counts its element's sites in the structure's order.", "Spin–orbit coupling is left out, which can move the gradients at and beside I. In our tests it moved some heavy elements' by next to nothing, and Bi's in Bi₂Se₃ by over half.", "Our tests had no ²H.", "The remaining notes are on the crystal's structure and ground state.", "The gap in r²SCAN is typically 20 to 30% too narrow, by our tests."], "values": {"sites": {"Ba": {"Vzz_1e21_V_per_m2": -1.55, "asymmetry": 0.12, "isotope": "137Ba", "quadrupole_coupling_size_MHz": 8.83, "highest_NQR_line_MHz": 4.42}, "Al": {"Vzz_1e21_V_per_m2": 1.68, "asymmetry": 0.26, "isotope": "27Al", "quadrupole_coupling_size_MHz": 5.94, "highest_NQR_line_MHz": 1.76}, "H1": {"Vzz_1e21_V_per_m2": 1.21, "asymmetry": 0.05, "isotope": "2H", "quadrupole_coupling_size_MHz": 0.083, "highest_NQR_line_MHz": 0.063}, "H2": {"Vzz_1e21_V_per_m2": 1.17, "asymmetry": 0.02, "isotope": "2H", "quadrupole_coupling_size_MHz": 0.081, "highest_NQR_line_MHz": 0.061}, "H3": {"Vzz_1e21_V_per_m2": 0.91, "asymmetry": 0.17, "isotope": "2H", "quadrupole_coupling_size_MHz": 0.063, "highest_NQR_line_MHz": 0.05}, "I": {"Vzz_1e21_V_per_m2": -7.27, "asymmetry": 0.29, "Vzz_axis": "towards a neighbouring Al", "isotope": "127I", "quadrupole_coupling_size_MHz": 121, "highest_NQR_line_MHz": 35.7}}}, "structure": {"cell": {"a": 12.991, "b": 6.585, "c": 6.629, "beta": 90.96}, "sites": [["Ba", "4i", 0.23, 0, 0.2768], ["Al", "4i", 0.0849, 0, 0.7239], ["H", "4i", 0.0371, 0, 0.3184], ["H", "4i", 0.1124, 0, 0.9606], ["H", "8j", 0.14, 0.1931, 0.6119], ["I", "4i", 0.3661, 0, 0.8143]], "relaxed_in": "r²SCAN", "starting_structure": "a calculated one from the Alexandria database"}, "ground_state": {"method": "r²SCAN", "program": "dft", "energy_above_hull_meV_per_atom": 28, "magnetic_order": "none"}, "notes_on_the_results": {"notes": ["By Löwdin's projections, I's p orbital along the axis of Vzz holds 1.83 electrons, and the two across it 1.77 each on average. These counts move charge from anions to cations, so they compare only between sites with like neighbours, and to about 0.03 electron. In our tests an imbalance of under 0.2 electron followed the gradient poorly."]}, "run_times": {"this_property": ["r²SCAN single point with electric field gradients (14 atoms, 144 k-points): 24 s on 4 vCPUs (Intel Xeon).", "r²SCAN single point (14 atoms, 144 k-points): 31 s on 4 vCPUs (Intel Xeon).", "Together these used 3.7 vCPU-minutes."]}}